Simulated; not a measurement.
{"formula": "MgPdAgAu", "space_group": "F-43m", "property": "orbital make-up of the electronic states", "method": {"name": "r²SCAN, with Löwdin's projections of the states", "program": "our DFT code", "known_error": "In our tests on 61 crystals, our DFT code and VASP agreed within 0.05 eV on a centre and 1 point on a share nine times in ten, but another choice of orbitals often changes a share by 10 to 60% of itself, and typically moves a centre by 0.1 eV, or by 0.3 for an early metal's d and 0.7 for a metal's p."}, "notes": ["Our DFT code projects the states on free atoms' orbitals, made orthogonal by Löwdin's method, and our own script averages over energy, so counts and shares are approximate.", "A shell's centre is the mean energy of the middle 80% of its filled states, over all its element's atoms, and its marks are the means around their 10% and 90% points. Its count includes its share of the bonds, so a formally empty shell has one too.", "Energies are from the Fermi level, and states are counted down to −12 eV. A shell may have gaps between its marks, so its centre is a mean and needn't be a level. Weight in a distant band can pull a mark far out, and the centre too.", "Densities of states are of both spins, and are converged to about 5%, except beside narrow peaks and in dips. Those at the Fermi level are averaged over about 0.1 eV, so beside a steep edge they take in its tail.", "These states are calculated without spin–orbit coupling, which would split Au 5d."], "caution": "Some of these results are doubtful; see the notes after them.", "structure": {"cell": {"a": 6.432}, "sites": [["Mg", "4a", 0, 0, 0], ["Pd", "4c", 0.25, 0.25, 0.25], ["Ag", "4b", 0.5, 0.5, 0.5], ["Au", "4d", 0.75, 0.75, 0.75]], "relaxed_in": "r²SCAN", "starting_structure": "a calculated one from the Open Quantum Materials Database"}, "values": {"filled_shells": {"Pd 4d": {"electrons_per_atom": 9.6, "centre_eV": -2.51, "lower_mark_eV": -4.7, "upper_mark_eV": -1.6}, "Ag 4d": {"electrons_per_atom": 9.9, "centre_eV": -4.77, "lower_mark_eV": -6.0, "upper_mark_eV": -2.8}, "Au 5d": {"electrons_per_atom": 9.8, "centre_eV": -4.76, "lower_mark_eV": -6.0, "upper_mark_eV": -3.1}}, "states_at_the_fermi_level_per_eV_per_atom": 0.31, "mean_states_per_eV_per_atom_in_ranges_from_the_fermi_level": {"−1.5 to 0 eV": 0.31, "−0.3 to 0 eV": 0.33, "0 to 0.3 eV": 0.31, "0 to 1.5 eV": 0.28}, "shares_at_the_fermi_level_percent": {"Pd 4d": 16, "Au 5d": 5, "Ag 4d": 4, "the rest": 75}, "states_at_the_fermi_level_per_eV_per_atom_of_its_element": {"Pd 4d": 0.2, "Ag 4d": 0.049, "Au 5d": 0.059}}, "ground_state": {"method": "r²SCAN", "program": "our DFT code", "energy_above_hull_meV_per_atom": 62, "magnetic_order": "none"}, "notes_on_the_results": {"notes": ["Within 1.5 eV of the Fermi level the density of states, per eV and atom and averaged over about 0.1 eV, is highest (0.43) at the lower end of that range. Within 1.5 eV of the Fermi level it is lowest (0.24) at −0.95 eV.", "The rest of the states lies in shells that aren't named, such as most elements' outer s, or in no orbital, as between the atoms. At the Fermi level it is so large that the named shells are a poor description. Most metals' empty p shells aren't projected on, so their neighbours' counts and shares take in part of that weight."]}, "run_times": {"this_property": ["Our DFT code, r²SCAN single point with density of states (4 atoms, 10×10×10 k-mesh, 18×18×18 k-mesh for the density of states): 40 s on 4 vCPUs (Intel Xeon)."]}}